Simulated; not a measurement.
{"material": "amorphous Zn₇₅Sn₂₅ oxide", "family": "amorphous oxide semiconductors", "design": {"base": "Zn", "second": "Sn", "second_percent": 25, "third": null, "third_percent": 0, "fourth": null, "fourth_percent": 0}, "nominal_atomic_percent": {"O": 55.56, "Sn": 11.11, "Zn": 33.33}, "method": "The learned potential PET-MAD-S 1.6 cooled 6 melts of about 99 atoms (starting temperature 3200 to 3600 K) at 74 to 240 K/ps, with its pressure corrected to DFT's, to 45% of their starting temperature, and then to 300 K in a few ps. r²SCAN+rVV10 then relaxed each glass's atoms and volume at 0 K. Springs kept the hot anions from pairing. So fast a quench leaves more disorder than a real glass has, and the composition may really crystallise or unmix. VASP then calculated the cells in r²SCAN+rVV10 at one k-point, without spin. A cell counts as relaxed if no force is over 0.15 eV/Å. A learned potential proposes how the ions follow a strain or a field, and directions in which it slides are pinned. That can leave one cell's modulus a fifth too high. The moduli are Voigt's averages, an upper bound. Neighbours are counted within 1.32 times the cation's usual distance to its three nearest anions, and their means are over the cations. The mean bond length averages each kind of bond's median. The formation energy is from the elements' crystals and molecules, whose runs had their own cutoff and k-meshes, with no correction. The electrons' responses are plain r²SCAN's. ε∞ is from our DFT code, by perturbation theory on a 3×3×3 mesh, with the cells as VASP had relaxed them. The ions' part of κ is VASP's, with Born charges from a finite field at one k-point. The spectrum is VASP's, of independent electrons on a 3×3×3 mesh, with the empty bands raised by HSE06's shift. Tauc's line is fitted where α is 30,000 to 200,000 per cm, and no gap is given where it ends well below the cells' lowest transitions. The index is at 633 nm, from our DFT code's ε∞, with that spectrum's dispersion.", "check_against_measurements": {"summary": "Against measurements on dense films and bulk glasses of oxides and oxynitrides, this method's mean error, and its root-mean-square error in a change, were: density 1% low and 5% (45 cases); Young's modulus 18% low and 21% (29 cases); index 1% high and 3% (34 cases); dielectric constant κ 3% low and 37% (76 cases); Tauc gap 13% low and 23% (31 cases, and 1 with no value). Over amorphous materials of all sorts, they were 1% high and 2% for 50 bond lengths, and 1% high and 13% for 53 coordination numbers. No formation energy or thermal conductivity was compared. Those cases had ε∞ from VASP's finite field at one k-point, so the index and κ with our DFT code's ε∞ haven't been compared with measurements.", "properties": {"density": {"bar": "met", "least_change_taken_as_resolved": "12%"}, "Young's modulus": {"bar": "missed, with an error in a change of 21% (23% among films), against a bar of 11% and 64% for predicting no change", "least_change_taken_as_resolved": "26%"}, "refractive index": {"bar": "missed, with an error in a change of 4.1% among films, against a bar of 3.5% and 19% for predicting no change", "least_change_taken_as_resolved": "7%"}, "dielectric constant κ": {"bar": "missed, with an error in a change of 37% (45% among films), against a bar of 15% and 90% for predicting no change", "least_change_taken_as_resolved": "57%"}, "mean bond length": {"bar": "missed, with an error in a change of 2.7% among films, against a bar of 2% and 22% for predicting no change", "least_change_taken_as_resolved": "4%"}, "mean coordination number": {"bar": "missed, with an error in a change of 13% (15% among films), against a bar of 10% and 69% for predicting no change", "least_change_taken_as_resolved": "17%"}}}, "density_g_per_cm3": {"mean": 5.887, "standard_error": 0.059, "cells": 6}, "youngs_modulus_gpa": {"mean": 100.898, "standard_error": 2.844, "cells": 6}, "refractive_index": {"mean": 2.139, "standard_error": 0.019, "cells": 4}, "static_dielectric_constant": {"mean": 13.245, "standard_error": 0.599, "cells": 4}, "mean_coordination": {"mean": 4.64, "standard_error": 0.044, "cells": 6}, "mean_bond_length_angstrom": {"mean": 2.016, "standard_error": 0.004, "cells": 6}, "formation_energy_ev_per_atom": {"mean": -1.613, "standard_error": 0.007, "cells": 6}, "reuss_lower_bound_on_youngs_modulus_gpa": 92.503, "neighbours": {"O": {"Sn": {"number": 1.127, "median_distance_angstrom": 2.056}, "Zn": {"number": 2.585, "median_distance_angstrom": 1.999}}, "Sn": {"O": {"number": 5.636, "median_distance_angstrom": 2.056}}, "Zn": {"O": {"number": 4.308, "median_distance_angstrom": 1.999}}}, "notes_on_the_results": {"remarks": ["3 of the 6 melts showed Bragg peaks at first, and ended amorphous only when cooled again, faster.", "HSE06's highest filled and lowest empty levels at Γ, which may be a defect's, lie 2.00, 2.29, 2.25, 2.27 eV apart in the cells. It puts the six levels on each side of the gap 1.23 eV further apart, on average, than r²SCAN does.", "No Tauc gap is given, since the fitted line ends below the cells' lowest transitions.", "The cells' own indices are 2.196, 2.123, 2.117, 2.118, and those cells' mean density is 5.835 g/cm³."]}, "run_times": ["r²SCAN response to a field in our DFT code, 4 runs (99 atoms): 28 to 35 s each on one H100."]}